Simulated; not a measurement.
{"formula": "Ba3Zn11", "space_group": "Immm", "property": "relaxed structure and formation energy", "method": {"name": "r²SCAN", "program": "dft", "known_error": "On alloys and other crystals with few anions or none in our tests, it missed measured formation enthalpies by 0.05 eV per atom and volumes by 1.5% on average. Its competing phases and elements may have used any of our builds. Put on one zero, their energies agreed within 0.13 meV per atom in nine of ten, but about one magnetic run in fifty ended in another state."}, "notes": ["DFT took every step of the relaxation. No distortion of lower symmetry was looked for, except any that an order of spins or orbitals brings, so the crystal may be unstable against one.", "The hull is built from a list of measured and predicted phases of these elements, in the same method. Most of those were relaxed by a learned potential and then loosely by DFT, which in a few left the potential's cell as it was.", "The states at the Fermi level are averaged over about 0.1 eV.", "A label such as Ba1 counts that element's sites, in the structure's order.", "The formation energy is relative to bcc Ba and hcp Zn."], "caution": "Some of these results are doubtful; see the notes after them.", "structure": {"cell": {"a": 4.428, "b": 9.119, "c": 15.772}, "sites": [["Ba", "2a", 0, 0, 0], ["Ba", "4i", 0, 0, 0.2771], ["Zn", "2d", 0.5, 0, 0.5], ["Zn", "4h", 0, 0.1566, 0.5], ["Zn", "8l", 0, 0.2968, 0.1085], ["Zn", "8l", 0, 0.3483, 0.3701]], "relaxed_in": "r²SCAN", "before_relaxation": {"source": "a guess, made by putting other elements into a known structure and scaling its cell", "space_group": "Immm", "cell": {"a": 4.68, "b": 9.363, "c": 13.82}, "sites": [["Ba", "2a", 0, 0, 0], ["Ba", "4i", 0, 0, 0.2972], ["Zn", "2d", 0.5, 0, 0.5], ["Zn", "4h", 0, 0.1888, 0.5], ["Zn", "8l", 0, 0.2882, 0.136], ["Zn", "8l", 0, 0.3563, 0.3378]]}}, "values": {"formation_energy_eV_per_atom": -0.163, "energy_above_hull_meV_per_atom": 88, "cohesive_energy_eV_per_atom": 1.76, "band_gap_eV": 0.0, "states_at_fermi_level_per_eV_per_atom": 0.49, "unenhanced_sommerfeld_coefficient_mJ_per_K2_per_mol_of_atoms": 1.15, "density_g_per_cm3": 5.9, "volume_Å3_per_atom": 22.74, "magnetic_order": "none", "dimensions_of_bonding": 3, "is_polar": false, "nearest_neighbours_Å": {"Zn–Zn": 2.52, "Ba–Zn": 3.2}, "neighbours": {"Ba1": "12 Zn (4 at 3.20 and 8 at 3.32 Å)", "Ba2": "14 Zn at 3.40 to 3.80 Å", "Zn1": "8 Zn (4 at 2.52 and 4 at 2.63 Å)", "Zn2": "9 Zn at 2.63 to 2.86 Å and 4 Ba (2 at 3.80 and 2 at 3.83 Å)", "Zn3": "5 Zn (1 at 2.52, 2 at 2.60 and 2 at 2.83 Å) and 4 Ba (1 at 3.20, 2 at 3.40 and 1 at 3.79 Å) [2 more Zn at 3.42 to 3.71 Å]", "Zn4": "4 Zn (2 at 2.60, 1 at 2.69 and 1 at 2.77 Å) and 5 Ba (2 at 3.32, 2 at 3.49 and 1 at 3.50 Å)"}, "lowest_mixture_of_other_formulas": [{"formula": "BaZn5", "space_group": "Cmcm", "share_of_atoms": 0.796, "formation_energy_eV_per_atom": -0.26, "structure_is_from": "the Materials Project"}, {"formula": "Ba2Zn3", "space_group": "Immm", "share_of_atoms": 0.204, "formation_energy_eV_per_atom": -0.215, "structure_is_from": "Alexandria"}], "energy_above_that_mixture_meV_per_atom": 88, "lower_form_from_a_second_start": {"space_group": "Immm", "cell": {"a": 4.397, "b": 11.41, "c": 12.592}, "sites": [["Ba", "2a", 0, 0, 0], ["Ba", "4i", 0, 0, 0.2986], ["Zn", "2d", 0.5, 0, 0.5], ["Zn", "4h", 0, 0.2406, 0.5], ["Zn", "8l", 0, 0.2928, 0.1035], ["Zn", "8l", 0, 0.2997, 0.3082]]}}, "notes_on_the_results": {"notes": ["The crystal's relaxation moved far from the starting structure.", "Started from a learned potential's guess instead, DFT relaxes the crystal into another form, with space group Immm and 22.56 Å³ per atom, which is 26 meV per atom lower.", "Neighbours in that form: Ba1 has 16 Zn (4 at 3.59, 4 at 3.69 and 8 at 3.99 Å) and 4 Ba (2 at 3.76 and 2 at 4.40 Å). Ba2 has 14 Zn at 3.36 to 3.74 Å and 1 Ba at 3.76 Å. Zn1 has 4 Zn at 2.70 Å and 4 Ba at 3.36 Å. Zn2 has 6 Zn (2 at 2.51 and 4 at 2.58 Å) and 4 Ba (2 at 3.69 and 2 at 3.74 Å) [2 more Zn at 3.52 Å]. Zn3 has 7 Zn at 2.58 to 2.70 Å and 3 Ba (2 at 3.46 and 1 at 3.59 Å). Zn4 has 6 Zn at 2.51 to 2.87 Å and 5 Ba (1 at 3.42, 2 at 3.44 and 2 at 3.99 Å).", "The other values and the later notes are of the crystal, and not of that form.", "Another structure of this formula, one from Alexandria in space group Immm too but with its atoms arranged differently, lies 25 meV per atom below the crystal. That structure has a formation energy of −0.189 eV per atom and 22.6 Å³ per atom, and is listed with 14 atoms in its primitive cell. On its own mesh of k-points, that structure's gap is zero in r²SCAN.", "No lower state came from starting with parallel spins."]}, "run_times": {"relaxation_and_ground_state": ["The learned potential PET-MAD, first guess at the structure, which DFT may not use (14 atoms): 16 s on 4 vCPUs (AMD EPYC).", "r²SCAN single point, 4 runs (14 atoms): from 9 s (120 k-points, light settings) to 27 s (45 k-points, spin-polarised) on 4 vCPUs (AMD EPYC), summing to 70 s.", "r²SCAN single point, 6 runs (14 atoms): from 9 s (120 k-points, spin-polarised, light settings) to 19 s (288 k-points) on 16 vCPUs (AMD EPYC), summing to 74 s.", "r²SCAN relaxation, 5 runs (14 atoms): from 6 s (48 k-points, 2 steps) to 25 s (288 k-points, 6 steps) on 16 vCPUs (AMD EPYC), summing to 84 s.", "r²SCAN relaxation (14 atoms, 48 k-points, 12 steps): 45 s on 4 vCPUs (AMD EPYC).", "r²SCAN single point with band energies (14 atoms, 135 k-points, bands at 135 k-points): 19 s on 16 vCPUs (AMD EPYC).", "Together these used 56 vCPU-minutes."]}}